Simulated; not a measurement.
{"formula": "MgGa2S4", "space_group": "C2/c", "property": "refractive index and optical absorption", "method": {"name": "r²SCAN by independent particles, moved to HSE06's gap, without excitons, local fields, phonons or spin–orbit coupling", "program": "our DFT code", "known_error": "In our tests on 54 crystals with direct gaps over 1.2 eV, it missed the refractive index measured below the gap by 3% on average, while Abbe numbers were about a quarter too high, and absorption near the edge was often only half the measured."}, "notes": ["The onsets share the error of HSE06's gap. In our tests on 150 semiconductors to which it gave 1 to 4 eV, HSE06 missed the measured gap by 0.3 eV on average, and was up to about 1 eV too narrow in ionic ones.", "The remaining notes are on the crystal's structure and ground state.", "The gap in r²SCAN is typically 20 to 30% too narrow, by our tests."], "caution": "The crystal's structure or ground state is in some doubt; see the notes after the results.", "values": {"refractive_index_at_long_wavelengths": 2.28, "electronic_permittivity": 5.21, "refractive_index_at_589_nm": 2.38, "refractive_index_at_589_nm_by_polarisation": {"along b": 2.35, "at 32° from c": 2.36, "at 50° from a": 2.42}, "birefringence_at_long_wavelengths": 0.056, "birefringence_at_589_nm": 0.065, "abbe_number": 18, "onset_of_direct_absorption_at_1_per_μm_eV": 3.45, "onset_above_band_gap_eV": 0.24, "onset_of_direct_absorption_at_10_per_μm_eV": 4.19, "direct_absorption_at_589_nm_per_μm": 0, "efficiency_of_an_ideal_solar_cell_0.5_μm_thick_by_direct_absorption_percent": 1.7}, "structure": {"cell": {"a": 12.861, "b": 22.63, "c": 6.411, "beta": 108.52}, "sites": [["Mg", "4e", 0, 0.044, 0.25], ["Mg", "4e", 0, 0.2188, 0.25], ["Mg", "4e", 0, 0.8699, 0.25], ["Ga", "8f", 0.1859, 0.2996, 0.8546], ["Ga", "8f", 0.2107, 0.3748, 0.3838], ["Ga", "8f", 0.215, 0.4597, 0.8849], ["S", "8f", 0.1061, 0.0442, 0.9802], ["S", "8f", 0.1078, 0.1325, 0.4803], ["S", "8f", 0.117, 0.3025, 0.4894], ["S", "8f", 0.1281, 0.217, 0.9959], ["S", "8f", 0.13, 0.3821, 0.0029], ["S", "8f", 0.1384, 0.4594, 0.5022]], "relaxed_in": "r²SCAN", "starting_structure": "a calculated one from the Materials Project"}, "ground_state": {"method": "r²SCAN", "program": "our DFT code", "energy_above_hull_meV_per_atom": 0, "magnetic_order": "none"}, "notes_on_the_results": {"notes": ["Every transition is moved up by 0.57 eV, which makes the least direct gap 3.22 eV, as in HSE06. That is also its band gap.", "The transition across r²SCAN's least direct gap, at Γ, is allowed: its Kane energy 2|p|²/m is 1.12 eV, as a mean over polarisations.", "Some polarisation reaches 1 per μm at 3.26 eV, and at 3.49 eV all of them do, a spread of 0.22 eV. The first polarisation lies at 9° from c and the last at 7° from a, 74° apart.", "Up to 10 eV, the mean ε₂, smoothed, has peaks of 10 at 6.6 eV and 9.1 at 7.9 eV.", "The remaining notes are on the crystal's structure and ground state.", "Only estimates put some other structures of this formula higher, so one may still be lower. They rest partly on a stored DFT result in ABINIT's r²SCAN, shifted by a fit to the scale of our DFT code's r²SCAN, and partly on a structure that a learned potential relaxed, and DFT didn't."]}, "run_times": {"this_property": ["Our DFT code, HSE06 single point with band energies (42 atoms, 10 k-points, bands at 5 k-points): 54 s on 32 vCPUs (AMD EPYC).", "Our DFT code, r²SCAN single point with independent-particle optics, 2 runs (42 atoms, 20 k-points): 18 s (1 k-point for the optics, 77 empty bands) and 27 min (167 empty bands) on 16 vCPUs (AMD EPYC).", "Together these used 7.7 vCPU-hours."]}}